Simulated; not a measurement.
{"formula": "Cu3Sn", "space_group": "Cmcm", "property": "relaxed structure and ground state", "method": {"name": "vdW-DF3-opt2", "program": "VASP 6.6.1", "in_general": "The crystal is relaxed with density functional theory in VASP, a plane-wave PAW code, using vdW-DF3-opt2, a nonlocal van der Waals functional, with spin. DFT starts from a learned potential's guess (PET-MAD or PET-OMat) where that lies near the starting structure, and from the starting structure too where the guess goes far. A few collinear magnetic orders are tried wherever a moment survives, and the relaxation keeps the starting symmetry unless such an order lowers it. All this is at 0 K, for perfectly ordered crystals, without zero-point energy, spin–orbit coupling or a Hubbard U. VASP gives the energies, forces and stresses, and our own optimiser moves the atoms and the cell, with the stress corrected for the finite cutoff."}, "structure": {"cell": {"a": 5.528, "b": 48.373, "c": 4.279}, "sites": [["Cu", "4c", 0, 0.0301, 0.25], ["Cu", "4c", 0, 0.129, 0.25], ["Cu", "4c", 0, 0.2293, 0.25], ["Cu", "4c", 0, 0.3294, 0.25], ["Cu", "4c", 0, 0.4301, 0.25], ["Cu", "8g", 0.237, 0.9845, 0.25], ["Cu", "8g", 0.2435, 0.5845, 0.25], ["Cu", "8g", 0.2456, 0.6846, 0.25], ["Cu", "8g", 0.2459, 0.7847, 0.25], ["Cu", "8g", 0.2477, 0.8846, 0.25], ["Sn", "4c", 0, 0.5342, 0.25], ["Sn", "4c", 0, 0.6347, 0.25], ["Sn", "4c", 0, 0.7347, 0.25], ["Sn", "4c", 0, 0.8346, 0.25], ["Sn", "4c", 0, 0.9339, 0.25]], "relaxed_in": "vdW-DF3-opt2", "starting_structure": "a measured one from the Crystallography Open Database", "before_relaxation": {"space_group": "Cmcm", "cell": {"a": 5.52, "b": 47.79, "c": 4.333}, "sites": [["Cu", "4c", 0, 0.0309, 0.25], ["Cu", "4c", 0, 0.1304, 0.25], ["Cu", "4c", 0, 0.2308, 0.25], ["Cu", "4c", 0, 0.3308, 0.25], ["Cu", "4c", 0, 0.4314, 0.25], ["Cu", "8g", 0.2385, 0.984, 0.25], ["Cu", "8g", 0.2466, 0.5841, 0.25], ["Cu", "8g", 0.2474, 0.6843, 0.25], ["Cu", "8g", 0.248, 0.784, 0.25], ["Cu", "8g", 0.2489, 0.8838, 0.25], ["Sn", "4c", 0, 0.5338, 0.25], ["Sn", "4c", 0, 0.6338, 0.25], ["Sn", "4c", 0, 0.7339, 0.25], ["Sn", "4c", 0, 0.8337, 0.25], ["Sn", "4c", 0, 0.9332, 0.25]]}}, "values": {"volume_Å3_per_atom": 14.3, "density_g_per_cm3": 8.98, "formation_energy_eV_per_atom": 0.001, "band_gap_eV": 0.0, "magnetic_order": "none"}, "measured": ["Measured at 293 K: a = 5.520 Å, b = 47.790 Å and c = 4.333 Å (Müller and Lidin, Acta Crystallographica B, 2014; COD 2310774). The relaxed volume is 0.1% larger. In the measured cell, the relaxed fractional coordinates put every atom within 0.08 Å of its measured place."], "notes_on_the_results": {"notes": ["Relaxed Cu₃Sn: space group Cmcm, 40 atoms in the primitive cell, 14.30 Å³ per atom, 8.98 g/cm³", "Neighbours: Cu1, Cu2, Cu3, Cu4 and Cu5 have 8 Cu (6 at 2.56 to 2.63 and 2 at 2.99 to 3.03 Å) and 4 Sn at 2.75 to 2.78 Å [anticuboctahedron]. Cu6, Cu7, Cu8, Cu9 and Cu10 have 8 Cu at 2.56 to 3.03 Å and 4 Sn at 2.72 to 2.81 Å [anticuboctahedron]. Sn1, Sn2, Sn3, Sn4 and Sn5 have 12 Cu at 2.72 to 2.81 Å [anticuboctahedron]. The shortest Sn–Sn distance is 3.80 Å.", "Formation energy: 0.001 eV per atom, from fcc Cu (space group Fm-3m) and white Sn (space group I4_1/amd; vdW-DF3-opt2 puts this form 13 meV per atom lower than grey Sn).", "Magnetism: no moments. No lower state came from starting with parallel spins.", "Band gap (vdW-DF3-opt2): none, so it is a metal. The density of states at the Fermi level, averaged over about 0.1 eV, is 0.27 per eV per atom."]}, "run_times": {"this_calculation": ["The learned potential PET-MAD, first guess at the structure, which DFT may not use (40 atoms): 15 s on 4 vCPUs (Intel Xeon).", "VASP, vdW-DF3-opt2 single point, 4 runs (40 atoms): from 6.3 min (56 k-points, light settings) to 20 min (84 k-points) on 32 vCPUs, summing to 49 min.", "The learned potential PET-OMat, finite-difference Hessian to precondition DFT's relaxation, 2 runs (40 atoms): 13 s each on 4 vCPUs (AMD EPYC).", "VASP, vdW-DF3-opt2 relaxation, 2 runs (40 atoms, 4 steps): 43 min (49 k-points) and 67 min (84 k-points) on 32 vCPUs (AMD EPYC).", "VASP, vdW-DF3-opt2 single point with band energies (40 atoms, 84 k-points, bands at 65 k-points): 45 min on 32 vCPUs (AMD EPYC).", "Together these used 109 vCPU-hours."]}}